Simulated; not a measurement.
{"formula": "Ti8C4N3", "space_group": "C2/m", "property": "relaxed structure and formation energy", "method": {"name": "r²SCAN", "program": "dft", "known_error": "On compounds other than oxides and halides in our tests, it missed measured formation enthalpies by 0.06 eV per atom and volumes by 1.6% on average. Its competing phases and elements may have used one too. Put on one zero, their energies agreed within 0.13 meV per atom in nine of ten, but about one magnetic run in fifty ended in another state."}, "notes": ["A learned potential took the relaxation's first steps, and DFT finished it. No distortion of lower symmetry was looked for, except any that an order of spins or orbitals brings, so the crystal may be unstable against one.", "The hull is built from a list of measured and predicted phases of these elements, in the same method. Most of those were relaxed by a learned potential and then loosely by DFT, which in a few left the potential's cell as it was.", "In our tests the cohesive energies of 22 transition metals missed by 0.4 eV per atom on average, and a compound carries its elements' errors in proportion.", "The states at the Fermi level are averaged over about 0.1 eV.", "A label such as Ti1 counts that element's sites, in the structure's order.", "The formation energy is relative to ω-Ti (lower in r²SCAN than its usual form), graphite and N₂ molecules.", "Our list of phases has no other structure of this formula, so none was compared."], "values": {"formation_energy_eV_per_atom": -1.38, "energy_above_hull_meV_per_atom": 30, "cohesive_energy_eV_per_atom": 6.87, "band_gap_eV": 0.0, "states_at_fermi_level_per_eV_per_atom": 0.29, "unenhanced_sommerfeld_coefficient_mJ_per_K2_per_mol_of_atoms": 0.69, "density_g_per_cm3": 5.01, "volume_Å3_per_atom": 10.45, "magnetic_order": "none", "dimensions_of_bonding": 3, "is_polar": false, "nearest_neighbours_Å": {"Ti–C": 2.07, "Ti–N": 2.12}, "neighbours": {"Ti1": "3 C (1 at 2.12 and 2 at 2.14 Å), 3 N (2 at 2.14 and 1 at 2.16 Å) and 12 Ti at 3.01 to 3.05 Å [TiC₃N₃ octahedron]", "Ti2": "3 C (1 at 2.08 and 2 at 2.14 Å), 2 N at 2.14 Å and 12 Ti at 2.94 to 3.11 Å", "Ti3": "2 C at 2.07 and 2.14 Å, 3 N at 2.14 Å and 12 Ti at 2.94 to 3.12 Å", "Ti4": "4 C (1 at 2.09, 2 at 2.14 and 1 at 2.15 Å), 1 N at 2.12 Å and 12 Ti at 2.94 to 3.12 Å", "C1 and C3": "6 Ti at 2.12 to 2.15 Å", "C2": "6 Ti (2 at 2.07, 2 at 2.08 and 2 at 2.09 Å)", "N1 and N2": "6 Ti at 2.12 to 2.16 Å"}, "lowest_mixture_of_other_formulas": [{"formula": "Ti6C3N2", "space_group": "C2/m", "share_of_atoms": 0.733, "formation_energy_eV_per_atom": -1.376, "structure_is_by_analogy": true}, {"formula": "Ti2CN", "space_group": "I4_1/amd", "share_of_atoms": 0.267, "formation_energy_eV_per_atom": -1.506, "structure_is_from": "our own calculations"}], "energy_above_that_mixture_meV_per_atom": 30}, "structure": {"cell": {"a": 8.553, "b": 8.566, "c": 6.044, "beta": 134.91}, "sites": [["Ti", "4g", 0, 0.2473, 0], ["Ti", "4h", 0, 0.2569, 0.5], ["Ti", "4i", 0.2575, 0, 0.4997], ["Ti", "4i", 0.2576, 0, 0.0117], ["C", "2a", 0, 0, 0], ["C", "2d", 0, 0.5, 0.5], ["C", "4e", 0.25, 0.25, 0], ["N", "2b", 0, 0.5, 0], ["N", "4f", 0.25, 0.25, 0.5]], "relaxed_in": "r²SCAN", "before_relaxation": {"source": "a calculated one from the Alexandria database", "space_group": "C2/m", "cell": {"a": 8.581, "b": 8.592, "c": 6.067, "beta": 134.9}, "sites": [["Ti", "4g", 0, 0.2478, 0], ["Ti", "4h", 0, 0.2566, 0.5], ["Ti", "4i", 0.2571, 0, 0.4996], ["Ti", "4i", 0.2577, 0, 0.0121], ["C", "2a", 0, 0, 0], ["C", "2d", 0, 0.5, 0.5], ["C", "4e", 0.25, 0.25, 0], ["N", "2b", 0, 0.5, 0], ["N", "4f", 0.25, 0.25, 0.5]]}}, "notes_on_the_results": {"notes": ["The relaxed crystal is itself among the listed phases, one from Alexandria.", "No lower state came from starting with parallel spins."]}, "run_times": {"relaxation_and_ground_state": ["The learned potential PET-MAD, first guess at the structure, which DFT may not use (15 atoms): 9 s on 4 vCPUs (Intel Xeon).", "r²SCAN single point, 2 runs (15 atoms): 11 s (192 k-points, light settings) and 19 s (4×4×4 k-mesh, spin-polarised) on 4 vCPUs (AMD EPYC).", "r²SCAN single point, 3 runs (15 atoms): from 9 s (192 k-points, spin-polarised, light settings) to 13 s (8×8×8 k-mesh) on 16 vCPUs (AMD EPYC), summing to 31 s.", "r²SCAN relaxation (15 atoms, 6×6×6 k-mesh, 6 steps): 14 s on 16 vCPUs (AMD EPYC).", "r²SCAN single point with band energies (15 atoms, 300 k-points, bands at 400 k-points): 15 s on 16 vCPUs (AMD EPYC).", "Together these used 19 vCPU-minutes."]}}